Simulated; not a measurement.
{"formula": "BaP3", "space_group": "C2/m", "property": "refractive index and optical absorption", "method": {"name": "r²SCAN by independent particles, moved to HSE06's gap, without excitons, local fields, phonons or spin–orbit coupling", "program": "dft", "known_error": "In our tests on 54 crystals with direct gaps over 1.2 eV, it missed the refractive index measured below the gap by 3% on average, while Abbe numbers were about a quarter too high, and absorption near the edge was often only half the measured."}, "notes": ["The remaining notes are on the crystal's structure and ground state.", "A crystal with this formula and space group has been made, but this one began from another, predicted structure, and needn't have the same arrangement of atoms."], "caution": "Some of these results are doubtful; see the notes after them.", "values": {"refractive_index_at_long_wavelengths": 3.03, "electronic_permittivity": 9.21, "refractive_index_at_589_nm": 3.62, "refractive_index_at_589_nm_by_polarisation": {"at 32° from a": 3.32, "along b": 3.7, "at 45° from c": 3.81}, "birefringence_at_long_wavelengths": 0.352, "birefringence_at_589_nm": 0.49, "abbe_number": null, "onset_of_direct_absorption_at_1_per_μm_eV": 1.62, "onset_above_band_gap_eV": 0.67, "onset_of_direct_absorption_at_10_per_μm_eV": 2.33, "direct_absorption_at_589_nm_per_μm": 5.0, "efficiency_of_an_ideal_solar_cell_0.5_μm_thick_by_direct_absorption_percent": 18.7}, "structure": {"cell": {"a": 12.009, "b": 7.548, "c": 8.969, "beta": 102.49}, "sites": [["Ba", "4i", 0.0421, 0, 0.2432], ["Ba", "4i", 0.2888, 0, 0.7233], ["P", "4i", 0.3335, 0, 0.3405], ["P", "4i", 0.4082, 0, 0.1311], ["P", "8j", 0.093, 0.2687, 0.5267], ["P", "8j", 0.1547, 0.2492, 0.9811]], "relaxed_in": "r²SCAN", "starting_structure": "a guess, made by putting other elements into another crystal's structure, and relaxing or resizing it with learned potentials"}, "ground_state": {"method": "r²SCAN", "program": "dft", "energy_above_hull_meV_per_atom": 11, "magnetic_order": "none"}, "notes_on_the_results": {"notes": ["Every transition is moved up by 0.37 eV, which makes the least direct gap 1.07 eV, as in HSE06. The band gap in HSE06 is 0.95 eV, and without phonons nothing is absorbed between the two.", "The transition across r²SCAN's least direct gap, at Γ, is forbidden or nearly so: its Kane energy 2|p|²/m is under 0.01 eV. The first transition at that point whose mean Kane energy is 1 eV or more lies 1.38 eV higher.", "Direct absorption that is under 1 per μm, but can still matter in a thick piece, begins at the least direct gap of 1.07 eV.", "Some polarisation reaches 1 per μm at 1.32 eV, and at 2.03 eV all of them do, a spread of 0.71 eV. The first polarisation lies along b and the last at 8° from a, 90° apart.", "Up to 8 eV, the mean ε₂, smoothed by 0.1 eV, has a peak of 11 at 4.5 eV.", "Light of 589 nm lies above the direct gap, so the index there is the real part of a complex one, which we haven't tested and which can change fast with the wavelength. The mean index rises by 0.4009 from 656 to 486 nm, for an Abbe number of 6.5, which doesn't count, since the crystal absorbs at or near those wavelengths.", "Sunlight (AM1.5G) offers 51.0 mA/cm² above the band gap of 0.95 eV, of which a film 500 nm thick on a mirror, with no reflection at its front, absorbs 31.4 by direct transitions. With only the radiative loss of a perfect absorber with that gap, a film's efficiency would be 18.7%.", "The onsets share the error of HSE06's gap. In our tests on 27 semiconductors to which it gave under 1 eV, HSE06 missed the measured gap by 0.2 eV on average.", "The remaining notes are on the crystal's structure and ground state.", "The crystal lies 11 meV per atom above another structure of this formula, one from the Materials Project in space group C2/m too but with its atoms arranged differently.", "At its size, the gap in r²SCAN is typically 20 to 40% too narrow, by our tests, and can be under half the real one."]}, "run_times": {"this_property": ["HSE06 single point with band energies (16 atoms, 36 k-points, bands at 4 k-points): 18 s on 16 vCPUs (AMD EPYC).", "r²SCAN single point with independent-particle optics (16 atoms, 84 k-points, 42-point k-mesh for the optics, 143 bands, k·p interpolation between the k-points): 82 s on 4 vCPUs (AMD EPYC).", "r²SCAN single point with independent-particle optics (16 atoms, 84 k-points, 1 k-point for the optics, 44 empty bands): 8 s on 16 vCPUs (Intel Xeon).", "Together these used 12 vCPU-minutes."]}}